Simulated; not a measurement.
{"material": "GaN with B on 4.17% of the cation sites, as a (0001) film at 0% biaxial strain", "series": ["GaN with n B on cation sites, in a cell of 48 formula units, as a film at 0% strain: the number n changes", "GaN with 2 B on cation sites, in a cell of 48 formula units, as a film: the strain changes"], "method": "Plane-wave PAW DFT in our DFT code, with static nuclei, in a neutral periodic cell of 48 formula units, Ga46B2N48. Structures were searched with the learned potential PET-MAD, which also proposed the steps, and relaxed on r²SCAN+rVV10's forces at the k-point (¼, ¼, ¼). Values in r²SCAN, PBEsol and LDA are each relaxed again in that functional, on its own lattice, and HSE06's are single points on the r²SCAN+rVV10 structures. Energies, gaps and charges are taken on four k-points that include Γ, after a search for lower electronic states, which also tries spin in the main method, and in the others if the gap is narrow. A gap is between the last filled and the first empty level there, a defect's included. The smooth cutoff is centred at 570 eV, or 510 eV in HSE06. The film is a bulk cell with no surfaces, whose plane is held at this strain from the same composition's stress-free wurtzite phase (positive is tensile). Its height is free. The cations are in one fixed quasi-random arrangement. Coordinations are Hoppe's effective ones, with their weighted bond lengths. The layered structure is the wurtzite's own cell, relaxed with each column's mean buckling held at zero, so it needn't be a minimum. Two cells' levels are lined up by the mean electrostatic potential at their N atoms. There is no vibrational, surface or interface energy.", "known_errors": ["The checks against measurements give mean differences, for r²SCAN+rVV10 unless another method is named. Our marks were set beforehand. A value's is in brackets, and changes between compositions or stresses have to be within 50% of their size, with 80% going the right way.", "The lattice constant a, against AlScN and GaScN films: 0.8% off on 13 values (mark 1%); the changes are 31% off; 9 of 9 go the right way. This met our marks.", "The ratio c/a, against AlScN, AlBN, GaScN and ZnMgO films: 0.9% off on 20 values (mark 1.5%); the changes are 33% off; 12 of 12 go the right way. This met our marks.", "The HSE06 gap, against AlScN, AlBN, AlYN and ZnMgO films: 12% off on 13 values (mark 10%); the changes are 39% off; 7 of 8 go the right way. This missed our marks.", "The dopant's share past which rock salt is lower than wurtzite, against where it first appears in films: 33% off on 4 values (mark 25%). This missed our marks. It's 49% against 35 to 40% in AlScN, 37% against 58% in ZnMgO, and 19% against 30% in AlCrN.", "Other dopants weren't checked, nor the effects of vacancies or strain.", "VASP's r²SCAN+rVV10 differs by 1% on 7 energies (of 339 meV per formula unit on average).", "In undoped crystals, on 33 energies (of 350 meV per formula unit on average), the differences from the RPA are 3% for r²SCAN+rVV10, 5% for r²SCAN, 9% for PBEsol, 6% for LDA and 4% for HSE06.", "A doped cell's stress-free phases are searched twice, the second time harder. So a lower form may remain.", "Another quasi-random arrangement of the dopants changed 36 energies between phases by 5% on average, and 27 meV per formula unit at most."], "energy_over_the_wurtzite_phase_meV_per_formula_unit": {"layered hexagonal (held flat)": {"r²SCAN+rVV10": 538.9, "r²SCAN": 526.1, "PBEsol": 517.1, "LDA": 545.9, "HSE06": 532.6, "methods_agree_on_the_sign": "yes"}}, "lowest_of_these": {"r²SCAN+rVV10": "wurtzite", "r²SCAN": "wurtzite", "PBEsol": "wurtzite", "LDA": "wurtzite", "HSE06": "wurtzite"}, "changes": {"from": "GaN with B on 4.17% of the cation sites, stress-free", "the layered hexagonal (held flat) phase's energy over the wurtzite phase's, in meV per formula unit": {"r²SCAN+rVV10": 66.5, "r²SCAN": 54.1, "PBEsol": 63.6, "LDA": 71.6, "HSE06": 63.5, "methods_agree_on_the_sign": "yes"}, "the wurtzite phase's gap, in eV": {"r²SCAN+rVV10": 0.0, "r²SCAN": 0.0, "PBEsol": 0.0, "LDA": 0.0, "HSE06": 0.0, "methods_agree_on_the_sign": "too close to tell"}, "the wurtzite phase's last filled and first empty levels, in eV": {"HSE06": [0.0, 0.0]}}, "phases": {"wurtzite": {"search": "PET-MAD relaxed 17 starts, of which 17 kept this phase, and r²SCAN+rVV10 refined 1.", "r²SCAN+rVV10": {"a_A": 3.151, "c_A": 5.134, "c_over_a": 1.629, "mean_u": 0.3766, "least_and_most_buckling_of_a_column_A": [0.6, 0.78], "volume_per_cation_site_A3": 22.07, "by_element": {"Ga": {"coordination": 4.0, "bond_A": 1.941, "bader_charge_e": 1.67}, "B": {"coordination": 4.0, "bond_A": 1.656, "bader_charge_e": 2.2}, "N": {"coordination": 3.8, "bond_A": 1.916, "bader_charge_e": -1.69}}, "mean_stress_in_the_plane_GPa": -0.1}, "r²SCAN": {"a_A": 3.158, "c_A": 5.144}, "PBEsol": {"a_A": 3.156, "c_A": 5.144}, "LDA": {"a_A": 3.127, "c_A": 5.1}, "gap_eV": {"r²SCAN+rVV10": 2.47, "r²SCAN": 2.47, "PBEsol": 1.99, "LDA": 2.23, "HSE06": 3.37}}, "layered hexagonal (held flat)": {"r²SCAN+rVV10": {"a_A": 3.151, "c_A": 5.149, "c_over_a": 1.634, "mean_u": 0.5, "least_and_most_buckling_of_a_column_A": [0.0, 0.0], "volume_per_cation_site_A3": 22.13, "by_element": {"Ga": {"coordination": 3.1, "bond_A": 1.849, "bader_charge_e": 1.7}, "B": {"coordination": 3.0, "bond_A": 1.482, "bader_charge_e": 2.29}, "N": {"coordination": 2.9, "bond_A": 1.806, "bader_charge_e": -1.72}}, "mean_stress_in_the_plane_GPa": -15.9}, "r²SCAN": {"a_A": 3.158, "c_A": 5.224}, "PBEsol": {"a_A": 3.156, "c_A": 5.167}, "LDA": {"a_A": 3.127, "c_A": 5.103}, "gap_eV": {"r²SCAN+rVV10": 2.59, "r²SCAN": 2.53, "PBEsol": 2.08, "LDA": 2.36, "HSE06": 3.46}, "last_filled_and_first_empty_levels'_shifts_from_the_wurtzite_phase_eV": {"HSE06": [0.0, 0.09]}}}, "r²SCAN+rVV10_structure_of_the_wurtzite_phase": {"cell_A": [[9.452, 0.0, 0.0], [0.0, 10.914, 0.0], [0.0, 0.0, 10.268]], "fractional_positions": {"Ga": "0.0005 0.9983 0.0003; 0.1684 0.2477 0.0004; 0.9973 0.1661 0.2496; 0.1674 0.4143 0.2507; 0.0044 0.0003 0.5000; 0.1693 0.2422 0.5001; 0.9992 0.1665 0.7511; 0.1669 0.4154 0.7503; 0.0006 0.5003 0.0003; 0.1671 0.7522 0.0001; 0.9958 0.6668 0.2505; 0.1712 0.9188 0.2558; 0.0029 0.5006 0.5006; 0.1720 0.7553 0.5003; 0.9993 0.6680 0.7501; 0.1699 0.9187 0.7429; 0.3345 0.9989 0.9981; 0.4991 0.2498 0.0002; 0.3359 0.1608 0.2551; 0.5017 0.4222 0.2507; 0.4976 0.2440 0.5003; 0.3339 0.1629 0.7435; 0.5015 0.4171 0.7501; 0.3334 0.5001 0.9999; 0.5041 0.7496 0.0051; 0.3385 0.6658 0.2497; 0.5006 0.9140 0.2555; 0.3332 0.4988 0.5012; 0.4980 0.7535 0.4932; 0.3349 0.6673 0.7506; 0.4972 0.9165 0.7423; 0.6652 0.9990 0.9995; 0.8325 0.2517 0.0006; 0.6666 0.1677 0.2501; 0.8306 0.4246 0.2509; 0.6614 0.0011 0.5006; 0.8332 0.2518 0.5004; 0.6669 0.1667 0.7508; 0.8317 0.4189 0.7499; 0.6660 0.5053 0.0060; 0.8288 0.7474 0.0058; 0.8281 0.9112 0.2506; 0.6642 0.5037 0.4933; 0.8303 0.7484 0.4935; 0.6661 0.6672 0.7481; 0.8329 0.9147 0.7499", "B": "0.3341 0.9998 0.5001; 0.6653 0.6680 0.2514", "N": "0.9985 0.9956 0.1908; 0.1690 0.2457 0.1903; 0.9985 0.1664 0.4378; 0.1686 0.4115 0.4395; 0.9990 0.9998 0.6884; 0.1664 0.2486 0.6883; 0.9991 0.1663 0.9403; 0.1668 0.4153 0.9391; 0.0017 0.5001 0.1888; 0.1673 0.7518 0.1904; 0.0038 0.6697 0.4387; 0.1900 0.9288 0.4472; 0.0007 0.5005 0.6895; 0.1675 0.7499 0.6888; 0.9987 0.6683 0.9407; 0.1680 0.9180 0.9332; 0.3369 0.9964 0.1851; 0.4993 0.2526 0.1903; 0.3341 0.1419 0.4468; 0.4979 0.4127 0.4387; 0.3341 0.9996 0.6619; 0.5004 0.2501 0.6885; 0.3342 0.1647 0.9339; 0.5022 0.4176 0.9403; 0.3325 0.4998 0.1880; 0.5227 0.7405 0.1982; 0.3329 0.6652 0.4375; 0.4775 0.9283 0.4463; 0.3335 0.4999 0.6899; 0.5009 0.7491 0.6825; 0.3352 0.6681 0.9408; 0.4992 0.9148 0.9340; 0.6647 0.9999 0.1894; 0.8313 0.2553 0.1892; 0.6674 0.1670 0.4383; 0.8337 0.4196 0.4388; 0.6669 0.0000 0.6888; 0.8332 0.2513 0.6894; 0.6665 0.1664 0.9395; 0.8309 0.4192 0.9401; 0.6654 0.5249 0.1981; 0.8099 0.7378 0.1976; 0.6634 0.6697 0.4127; 0.8324 0.9174 0.4389; 0.6659 0.5019 0.6833; 0.8321 0.7489 0.6836; 0.6659 0.6672 0.9351; 0.8328 0.9141 0.9404"}}, "run_times": ["one phase's search with PET-MAD, and its r²SCAN+rVV10 relaxations in our DFT code (96 atoms): 129 s on 4 vCPUs (AMD EPYC).", "one phase's search with PET-MAD, and its r²SCAN+rVV10 relaxations in our DFT code (96 atoms): 105 s on 8 vCPUs (AMD EPYC).", "one phase's r²SCAN+rVV10 relaxations in our DFT code as a clamped film, with starts and steps from PET-MAD (96 atoms): 81 s on 8 vCPUs (AMD EPYC).", "one route's r²SCAN+rVV10 relaxations and elastic bands in our DFT code, with starts and steps from PET-MAD (96 atoms): 823 s on 8 vCPUs (Intel Xeon).", "r²SCAN+rVV10 single points in our DFT code, with a search for lower electronic states and Bader charges (96 atoms): 597 s on 8 vCPUs (Intel Xeon).", "the phases, bands and saddle relaxed again in r²SCAN, in our DFT code, with steps from PET-MAD (96 atoms): 702 s on 8 vCPUs (AMD EPYC).", "r²SCAN single points in our DFT code, with a search for lower electronic states (96 atoms): 147 s on 8 vCPUs (Intel Xeon).", "the phases, bands and saddle relaxed again in PBEsol, in our DFT code, with steps from PET-MAD (96 atoms): 608 s on 8 vCPUs (Intel Xeon).", "PBEsol single points in our DFT code, with a search for lower electronic states (96 atoms): 122 s on 8 vCPUs (Intel Xeon).", "the phases, bands and saddle relaxed again in LDA, in our DFT code, with steps from PET-MAD (96 atoms): 541 s on 8 vCPUs (Intel Xeon).", "LDA single points in our DFT code, with a search for lower electronic states (96 atoms): 120 s on 8 vCPUs (Intel Xeon).", "HSE06 single points in our DFT code, with a search for lower electronic states (96 atoms): 30 s on one H100."]}